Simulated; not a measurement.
{"formula": "MgPtSn2", "space_group": "Cmcm", "property": "plasma frequency and Fermi velocity", "method": {"name": "r²SCAN", "program": "The DFT code and BoltzTraP2 26.3.1", "known_error": "In our tests on 28 metals, its plasma frequencies missed the measured ones by 13% in the median and were mostly too high, most of all in the magnets Fe and FeSn, at 1.7 and 2.6 times the measured."}, "notes": ["BoltzTraP2 interpolated the bands from 571 irreducible k-points. The sums over the Fermi surface are at 300 K, without spin–orbit coupling. The plasma frequency is Drude's, unscreened. All electrons are taken to have one mean free path λ, which isn't calculated. Correlations that make electrons heavier are left out.", "The remaining notes are on the crystal's structure and ground state.", "r²SCAN puts grey tin, the reference for Sn, about 0.1 eV per atom too far below white tin, the metal (against the real difference in Mehl et al., arXiv:2010.07168). So a metal's formation energy can be about 0.1 eV too high for each Sn atom, as our fit to measured intermetallics also finds, with a wide scatter. That changes its energy above the hull only where elemental Sn is a competing phase."], "caution": "The crystal's structure or ground state is in some doubt; see the notes after the results.", "values": {"plasma_frequency_eV": 4.59, "rms_fermi_velocity_1e5_m_per_s": 7.52, "resistivity_times_mean_free_path_1e-16_ohm_m2": 19.0, "lowest_plasma_frequency_eV": 4.34, "highest_plasma_frequency_eV": 5.04, "resistivity_times_mean_free_path_along_best_axis_1e-16_ohm_m2": 16.3, "resistivity_times_mean_free_path_along_worst_axis_1e-16_ohm_m2": 21.3}, "structure": {"cell": {"a": 4.171, "b": 9.95, "c": 8.256}, "sites": [["Mg", "4c", 0, 0.0701, 0.25], ["Pt", "4c", 0, 0.7821, 0.25], ["Sn", "8f", 0, 0.3593, 0.0473]], "relaxed_in": "r²SCAN", "starting_structure": "a guess, made by putting other elements into a known structure and scaling its cell"}, "ground_state": {"method": "r²SCAN", "program": "dft", "energy_above_hull_meV_per_atom": 138, "magnetic_order": "none"}, "notes_on_the_results": {"notes": ["The plasma frequency is 5.04 eV along c, 4.37 along b and 4.34 along a, with a root mean square of 4.59. On their own k-mesh, these sums have 0.31 states per eV and atom at the Fermi level.", "The resistivity times λ is 16.3 × 10⁻¹⁶ Ω m² along c, 20.2 along a and 21.3 along b, with a harmonic mean of 19.0.", "The remaining notes are on the crystal's structure and ground state.", "The crystal's relaxation moved far from the starting structure."]}, "run_times": {"this_property": ["r²SCAN single point with band energies (8 atoms, 240 k-points, bands at 90 k-points): 25 s on 4 vCPUs (AMD EPYC).", "r²SCAN single point with band energies, 4 runs (8 atoms, 240 k-points): from 12 s (bands at 220 k-points) to 18 s (bands at 320 k-points) on 16 vCPUs (AMD EPYC), summing to 61 s.", "BoltzTraP2, band interpolation and Boltzmann transport, 3 runs (8 atoms, 4 bands): from 10 s (90 irreducible k-points) to 13 s (571 irreducible k-points) on 4 vCPUs (Intel Xeon), summing to 34 s.", "Together these used 20 vCPU-minutes."]}}